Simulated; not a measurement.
{"formula": "RbGeIBr2", "space_group": "P2_1/m", "property": "spin–orbit splittings at the band edges", "method": {"name": "r²SCAN with spin–orbit coupling", "program": "dft", "known_error": "In our tests on 11 semiconductors with no atom heavier than tellurium, r²SCAN's split-off energies were typically 5% under the measured ones (in Carrier and Wei, arXiv:cond-mat/0403409), while its gaps are usually too narrow, and its spin splittings have had only one test against measurement (Sakano et al., arXiv:1205.3005)."}, "notes": ["The bands, and so the gap, were made self-consistent with spin–orbit coupling, with no atom moved.", "The crystal has an inversion, which with time reversal keeps every level twofold, so no band's spins are split.", "Coordinates of k are in the reciprocal axes of the conventional cell.", "The remaining notes are on the crystal's structure and ground state.", "The gap of a halide in r²SCAN+rVV10 is typically 25 to 35% too narrow, by our tests.", "With spin–orbit coupling a gap in r²SCAN+rVV10 is usually too narrow, so it needn't be nearer the real one than the gap without."], "structure": {"cell": {"a": 6.312, "b": 7.364, "c": 7.956, "beta": 104.78}, "sites": [["Rb", "2e", 0.1943, 0.25, 0.3036], ["Ge", "2e", 0.417, 0.25, 0.8885], ["I", "2e", 0.8354, 0.25, 0.8572], ["Br", "4f", 0.3005, -0.0045, 0.6802]], "relaxed_in": "r²SCAN+rVV10", "starting_structure": "a calculated one, made by putting other elements into a structure from the Materials Project or the Crystallography Open Database and relaxing it with the learned potential PET-OMat"}, "values": {"r²SCAN_gap_without_the_coupling_eV": 2.91, "r²SCAN_gap_with_the_coupling_eV": 2.78, "valence_top_at": "near k = (0.33, 0.5, 0.17)", "conduction_bottom_at": "zone-boundary point k = (0.5, 0, 0)", "valence_spin_splitting_meV": 0, "valence_spin_splitting_coefficient_α_eV_Å": 0, "conduction_spin_splitting_meV": 0, "conduction_spin_splitting_coefficient_α_eV_Å": 0}, "ground_state": {"method": "r²SCAN+rVV10", "program": "dft", "energy_above_hull_meV_per_atom": 8, "magnetic_order": "none"}, "notes_on_the_results": {"notes": ["Without the coupling, neither edge is a threefold level that lies clear of the other bands, so no split-off energy is given."]}, "run_times": {"this_property": ["r²SCAN single point, 2 runs (10 atoms): 15 s (24 k-points) and 31 s (120 k-points) on 4 vCPUs (Intel Xeon).", "r²SCAN single point with band energies (10 atoms, 24 k-points, bands at 88 k-points): 13 s on 16 vCPUs (Intel Xeon).", "r²SCAN single point with band energies, 2 runs (10 atoms, 24 k-points): 17 s (bands at 23 k-points) and 17 s (bands at 8 k-points) on 4 vCPUs (Intel Xeon).", "r²SCAN+SOC single point with band energies (10 atoms, 24 k-points, with a search for the band edges over many further k-points): 19 s on 16 vCPUs (Intel Xeon).", "Together these used 14 vCPU-minutes."]}}